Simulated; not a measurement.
{"formula": "C6H5N3O2", "space_group": "P2_12_12_1", "property": "effective masses", "method": {"name": "r²SCAN+rVV10 without spin–orbit coupling or phonons, as the bare bands' conductivity masses, averaged over each edge's carriers at 300 K", "program": "The DFT code and BoltzTraP2 26.3.1"}, "notes": ["A carrier's mass is the harmonic mean over directions.", "The distance to the next band is the least at one k-point, among the states within 0.1 eV of the edge.", "A density-of-states mass gives the effective density of states at 300 K, and can lie under the conductivity mass where a band isn't parabolic.", "Values are capped at 50 mₑ. A heavier mass is only rough, and the interpolation's noise can make it far too light.", "Coordinates of k are in the reciprocal axes of the conventional cell.", "The remaining notes are on the crystal's structure and ground state.", "In a crystal of molecules, the gap in r²SCAN+rVV10 was typically 35 to 45% narrower than by G₀W₀ in our tests."], "structure": {"cell": {"a": 3.898, "b": 6.847, "c": 22.744}, "sites": [["C", "4a", 0.0556, 0.1421, 0.1792], ["C", "4a", 0.1726, 0.3907, 0.4461], ["C", "4a", 0.176, 0.8368, 0.1502], ["C", "4a", 0.1614, 0.4368, 0.9616], ["C", "4a", 0.2253, 0.9763, 0.1952], ["C", "4a", 0.2089, 0.3025, 0.9165], ["H", "4a", 0.0338, 0.2835, 0.1995], ["H", "4a", 0.0225, 0.4118, 1.0018], ["H", "4a", 0.1501, 0.251, 0.4671], ["H", "4a", 0.1225, 0.0436, 0.7342], ["H", "4a", 0.1142, 0.156, 0.9099], ["O", "4a", -0.0065, 0.9187, 0.819], ["O", "4a", 0.2898, 0.4382, 0.5971], ["N", "4a", -0.0288, 0.9218, 0.1074], ["N", "4a", 0.0984, 0.608, 0.3749], ["N", "4a", 0.2027, 0.3468, 0.6429]], "relaxed_in": "r²SCAN+rVV10", "starting_structure": "a measured one from the Crystallography Open Database"}, "values": {"electron_mass_mₑ": 6.9, "electron_masses_by_direction_mₑ": {"along c": 4.1, "along a": 8.1, "along b": 16}, "electron_density_of_states_mass_mₑ": 5.7, "effective_density_of_conduction_states_at_300_K_per_cm3": 3.4e+20, "conduction_bottom_at": "Γ", "distance_to_the_next_conduction_band_eV": 0.0, "hole_mass_mₑ": 12, "hole_masses_by_direction_mₑ": {"along a": 4.7, "along b": 26, "along c": "over 50"}, "hole_density_of_states_mass_mₑ": 10, "effective_density_of_valence_states_at_300_K_per_cm3": 8.4e+20, "valence_top_at": "zone-boundary point k = (0.5, 0, 0)", "distance_to_the_next_valence_band_eV": 0.0}, "ground_state": {"method": "r²SCAN+rVV10", "program": "dft", "energy_above_hull_meV_per_atom": 511, "magnetic_order": "none"}, "notes_on_the_results": {"notes": ["Holes, whose edge lies at the zone-boundary point k = (0.5, 0, 0): 4.72 mₑ along a, 25.8 along b and 1200 along c, with a harmonic mean of 11.9. Their density-of-states mass, with all bands and valleys, is 10.4 mₑ. Two bands meet at the edge, to within 5 meV.", "The remaining notes are on the crystal's structure and ground state.", "Its volume ends 5% smaller than in the measured structure from which it began. The calculation leaves out thermal and zero-point expansion."], "on_the_method": {"known_error": "We have no test on crystals of molecules or on bands as narrow as its electrons' and holes', whose masses depend strongly on the functional, and whose real carriers often hop as small polarons."}}, "run_times": {"this_property": ["r²SCAN+rVV10 single point with band energies, 6 runs (64 atoms, 18 k-points): from 17 s (bands at 1 k-point) to 2.7 min (bands at 138 k-points) on 16 vCPUs, summing to 7.8 min.", "BoltzTraP2, band interpolation and Boltzmann transport (64 atoms, 8 bands, 192 irreducible k-points): 3 s on 4 vCPUs (AMD EPYC).", "Together these used 2.1 vCPU-hours."]}}